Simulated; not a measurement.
{"formula": "Ba2ZrSe2S2", "space_group": "I4/mmm", "property": "dielectric response", "method": {"name": "r²SCAN perturbation theory for the field, and r²SCAN+rVV10 finite displacements for the vibrations, at 0 K", "program": "dft"}, "notes": ["In our tests on crystals that have gaps under 1.5 eV and no Pb or Bi, the electronic permittivity was up to 40% off.", "The indices and the reflectance, at normal incidence, hold well below the gap and above the vibrations, and the polarisability is by Clausius and Mossotti's relation. A single permittivity is a mean over directions, and the single index and the reflectance follow from the mean electronic permittivity. The principal indices are listed lowest first, and the birefringence is their spread.", "Tensors have x along a and y in the plane of a and b, and a Born tensor is that of the atom at its site's listed position, with a row for each direction of the field.", "The listed frequencies are harmonic, at Γ and transverse, with each degenerate set given once. Stability away from Γ wasn't calculated."], "caution": "Some of these results are doubtful; see the notes after them.", "values": {"static_permittivity": 31.1, "electronic_permittivity": 6.99, "ionic_permittivity": 24.1, "refractive_index": 2.64, "principal_refractive_indices": [2.585, 2.673, 2.673], "birefringence": 0.088, "reflectance_below_the_gap": 0.204, "electronic_polarisability_Å3_per_formula_unit": 32.2, "static_permittivity_tensor": [[37.8, 0, 0], [0, 37.8, 0], [0, 0, 17.7]], "electronic_permittivity_tensor": [[7.14, 0, 0], [0, 7.14, 0], [0, 0, 6.68]], "born_charges_e": [{"site": "Ba", "mean": 2.7, "tensor": [[2.6, 0, 0], [0, 2.6, 0], [0, 0, 2.88]]}, {"site": "Zr", "mean": 7.1, "tensor": [[7.95, 0, 0], [0, 7.95, 0], [0, 0, 5.4]]}, {"site": "Se", "mean": -2.87, "tensor": [[-2.31, 0, 0], [0, -2.31, 0], [0, 0, -3.98]]}, {"site": "S", "mean": -3.38, "tensor": [[-2.22, 0, 0], [0, -6.31, 0], [0, 0, -1.6]]}], "infrared_active_frequencies_cm-1": [67, 81, 111, 115, 160, 197, 352], "permittivity_that_each_adds": [7.61, 3.02, 1.04, 8.1, 2.58, 0.05, 1.74], "other_optical_frequencies_cm-1": [60, 89, 106, 142, 189], "highest_polar_longitudinal_frequency_cm-1": 425}, "structure": {"cell": {"a": 4.973, "c": 16.377}, "sites": [["Ba", "4e", 0, 0, 0.3614], ["Zr", "2a", 0, 0, 0], ["Se", "4e", 0, 0, 0.1654], ["S", "4c", 0, 0.5, 0]], "relaxed_in": "r²SCAN+rVV10", "starting_structure": "a calculated one, made by putting other elements into a structure from the Materials Project or the Crystallography Open Database and relaxing it with the learned potential PET-OMat"}, "ground_state": {"method": "r²SCAN+rVV10", "program": "dft", "energy_above_hull_meV_per_atom": 0, "magnetic_order": "none"}, "notes_on_the_results": {"notes": ["The least direct gap is only 0.73 eV in r²SCAN+rVV10, whose gaps are usually too narrow, so the electronic permittivity and the figures that grow with it may be too large. In our tests r²SCAN's ε∞ was 7% above measurement in GaAs, but 29% in Cu₂O, whose band edge has d states.", "Of the 24.1 that the ions add to the mean permittivity, 8.10 comes from the vibration at 115 cm⁻¹ (kinetic energy 88% S), 7.61 from that at 67 cm⁻¹ (69% Se and 26% Ba) and 3.02 from that at 81 cm⁻¹ (71% Zr and 20% Ba). The polar vibrations' mean frequency, weighted by what each adds and taken over inverse squares, is 90 cm⁻¹.", "The lowest optical vibration's kinetic energy is 95% Ba, and the highest one's 91% S.", "The structure's symmetry forbids piezoelectricity.", "The remaining notes are on the crystal's structure and ground state.", "At its size, the gap in r²SCAN+rVV10 is typically 20 to 40% too narrow, by our tests, and can be under half the real one."], "on_the_method": {"known_error": "In our tests against measurements, in r²SCAN, electronic permittivities over 5, in transition metals' compounds, were typically 16% too high (12 crystals), and static ones from 20 to 40 were 16% off (20, mostly measured at room temperature)."}}, "run_times": {"this_property": ["r²SCAN+rVV10 finite-difference Γ-point phonons with their ground state (7 atoms, 243 k-points): 64 s on 16 vCPUs (Intel Xeon).", "r²SCAN DFPT permittivity and Born charges with their ground state (7 atoms, 243 k-points, further k-points of its own for the field's response): 50 s on 16 vCPUs (AMD EPYC).", "Together these used 30 vCPU-minutes."]}}